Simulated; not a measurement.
{"formula": "Na4Ag3BaF12", "space_group": "Im-3", "property": "effective masses", "method": {"name": "r²SCAN without spin–orbit coupling or phonons, as the bare bands' conductivity masses, averaged over each edge's carriers at 300 K", "program": "The DFT code and BoltzTraP2 26.3.1"}, "notes": ["The distance to the next band is the least at one k-point, among the states within 0.1 eV of the edge.", "A density-of-states mass is that of one band with both spins which would hold as many carriers.", "The moments are held in their order, which a real crystal may have lost at 300 K. Another order, even of nearly the same energy, can halve or double a heavy mass.", "Values are capped at 50 mₑ. A heavier mass is only rough, and the interpolation's noise can make it far too light.", "The remaining notes are on the crystal's structure and ground state.", "r²SCAN can choose the wrong magnetic order, or give one to a crystal that really has none."], "caution": "Some of these results are doubtful; see the notes after them.", "values": {"electron_mass_mₑ": "over 50", "electron_density_of_states_mass_mₑ": 38, "effective_density_of_conduction_states_at_300_K_per_cm3": 5.9e+21, "conduction_bottom_at": "N", "distance_to_the_next_conduction_band_of_its_spin_eV": 0.0, "distance_to_the_conduction_bottom_of_the_other_spin_eV": 3.14, "hole_mass_mₑ": "over 50", "hole_density_of_states_mass_mₑ": 44, "effective_density_of_valence_states_at_300_K_per_cm3": 7.4e+21, "valence_top_at": "N", "distance_to_the_next_valence_band_of_its_spin_eV": 0.0, "distance_to_the_valence_top_of_the_other_spin_eV": 0.84}, "structure": {"cell": {"a": 8.236}, "sites": [["Na", "8c", 0.25, 0.25, 0.25], ["Ag", "6b", 0, 0.5, 0.5], ["Ba", "2a", 0, 0, 0], ["F", "24g", 0, 0.1655, 0.3071]], "relaxed_in": "r²SCAN", "starting_structure": "a calculated one from the Alexandria database"}, "ground_state": {"method": "r²SCAN", "program": "dft", "energy_above_hull_meV_per_atom": 0, "magnetic_order": "ferromagnetic", "kind_of_order_is_decided_in_this_method": false}, "notes_on_the_results": {"notes": ["Electrons, whose edge lies at N: 100 mₑ in all directions. Their density-of-states mass, that of one band with both spins which would hold as many carriers as all their valleys do, is 38.2 mₑ. At the edge's own wavevector, the next band of its spin lies 0.03 eV higher. Among the states within 0.1 eV of the edge, that vertical distance falls to zero. The other spin's edge lies about 3.14 eV higher.", "Holes, whose edge lies at N: 180 mₑ in all directions. Their density-of-states mass, that of one band with both spins which would hold as many carriers as all their valleys do, is 44.5 mₑ. Two bands of one spin meet at the edge, to within 5 meV. The other spin's edge lies about 0.84 eV lower.", "The gap of these bands, 1.38 eV, is well under HSE06's, 3.11, so their edges may be other states than the real ones, or have other shapes.", "The interpolation failed our checks on a uniform k-mesh of 216 points, so these masses are from one of 1,372, with any finer points near the band edges.", "The remaining notes are on the crystal's structure and ground state.", "The magnetic order is undecided, since the lowest states are too close to rank with confidence.", "Without a U, the gap in r²SCAN of a compound with moments on an open d shell can be several times too narrow."], "on_the_method": {"known_error": "We have no test on magnets or on bands as narrow as its electrons' and holes', whose masses depend strongly on the functional, and whose real carriers often hop as small polarons."}}, "run_times": {"this_property": ["r²SCAN single point with band energies, 15 runs (20 atoms, 6×6×6 k-mesh, spin-polarised): from 11 s (bands at 1 k-point) to 2.4 min (bands at 320 k-points) on 16 vCPUs, summing to 13 min.", "BoltzTraP2, band interpolation and Boltzmann transport, 3 runs (20 atoms, 6 bands): from 5 s (107 irreducible k-points) to 6 s (18 irreducible k-points) on 4 vCPUs (AMD EPYC), summing to 16 s.", "Together these used 3.6 vCPU-hours."]}}